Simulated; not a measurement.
{"formula": "C18H16Cl2N2O10", "space_group": "P-1", "property": "spin–orbit splittings at the band edges", "method": {"name": "r²SCAN with spin–orbit coupling", "program": "dft", "known_error": "In our tests on 11 semiconductors with no atom heavier than tellurium, r²SCAN's split-off energies were typically 5% under the measured ones (in Carrier and Wei, arXiv:cond-mat/0403409), while its gaps are usually too narrow, and its spin splittings have had only one test against measurement (Sakano et al., arXiv:1205.3005)."}, "notes": ["The bands, and so the gap, were made self-consistent with spin–orbit coupling, with no atom moved.", "The crystal has an inversion, which with time reversal keeps every level twofold, so no band's spins are split.", "Coordinates of k are in the reciprocal axes of the conventional cell."], "caution": "The crystal's structure or ground state is in some doubt; see the notes after the results.", "values": {"r²SCAN_gap_without_the_coupling_eV": 1.64, "r²SCAN_gap_with_the_coupling_eV": 1.64, "valence_top_at": "near k = (0.46, 0.12, −0.29)", "conduction_bottom_at": "Γ", "valence_spin_splitting_meV": 0, "valence_spin_splitting_coefficient_α_eV_Å": 0, "conduction_spin_splitting_meV": 0, "conduction_spin_splitting_coefficient_α_eV_Å": 0}, "structure": {"cell": {"a": 6.745, "b": 8.215, "c": 9.551, "alpha": 106.21, "beta": 93.14, "gamma": 108.78}, "sites": [["C", "2i", 0.0281, 0.1748, 0.4978], ["C", "2i", 0.0507, 0.0304, 0.3681], ["C", "2i", 0.2065, 0.4728, 0.9262], ["C", "2i", 0.254, 0.4347, 0.0538], ["C", "2i", 0.2529, 0.6527, 0.9352], ["C", "2i", 0.3394, 0.7942, 0.0655], ["C", "2i", 0.3453, 0.5737, 0.188], ["C", "2i", 0.3848, 0.7528, 0.1915], ["C", "2i", 0.4097, 0.5404, 0.3256], ["H", "2i", -0.001, 0.9525, 0.7357], ["H", "2i", 0.1343, 0.3093, 0.5033], ["H", "2i", 0.135, 0.826, 0.5119], ["H", "2i", 0.1371, 0.3648, 0.8223], ["H", "2i", 0.2168, 0.0375, 0.3746], ["H", "2i", 0.3723, 0.9327, 0.0682], ["H", "2i", 0.4617, 0.6355, 0.5349], ["H", "2i", 0.4571, 0.8602, 0.2946], ["O", "2i", 0.0822, 0.145, 0.6331], ["O", "2i", 0.0772, 0.5732, 0.6983], ["O", "2i", 0.2957, 0.8486, 0.798], ["O", "2i", 0.4126, 0.6655, 0.4466], ["O", "2i", 0.4608, 0.409, 0.3238], ["N", "2i", 0.2052, 0.6942, 0.8004], ["Cl", "2i", 0.1833, 0.2078, 0.0396]], "relaxed_in": "r²SCAN+rVV10", "starting_structure": "a measured one from the Crystallography Open Database"}, "ground_state": {"method": "r²SCAN+rVV10", "program": "dft", "energy_above_hull_meV_per_atom": 385, "magnetic_order": "none"}, "notes_on_the_results": {"notes": ["Without the coupling, neither edge is a threefold level that lies clear of the other bands, so no split-off energy is given.", "The remaining notes are on the crystal's structure and ground state.", "Its volume ends 6% smaller than in the measured structure from which it began. The calculation leaves out thermal and zero-point expansion.", "In our tests on crystals of molecules, so narrow a gap in r²SCAN+rVV10 was typically 25 to 40% narrower than HSE06's, which may itself be too narrow."]}, "run_times": {"this_property": ["r²SCAN single point, 2 runs (48 atoms): 7 s (24 k-points) and 18 s (96 k-points) on 16 vCPUs (AMD EPYC).", "r²SCAN single point with band energies, 2 runs (48 atoms, 24 k-points): 12 s (bands at 106 k-points) and 15 s (bands at 30 k-points) on 16 vCPUs (AMD EPYC).", "r²SCAN+SOC single point with band energies (48 atoms, 24 k-points, with a search for the band edges over many further k-points): 21 s on 16 vCPUs (AMD EPYC).", "Together these used 19 vCPU-minutes."]}}